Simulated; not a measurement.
{"step": "Pt(Cp)* → Pt* + (Cp)*", "abbreviations": {"Cp": "cyclopentadienyl, C5H5"}, "face": "Pt(111)", "about": "Part of a network of reactions for the thermal atomic layer deposition of Pt on itself. The slab was cut from the crystal at rev-vdW-DF2's lattice (a = 3.954 Å), and is 6.8 Å thick, with its lowest 50% of atoms held. In rev-vdW-DF2's tests of this slab with Cl, CO and an adatom, a finer k-mesh than the energies' moved an energy of adsorption by up to 0.02 eV (1.5%), a wider cell (where the site was the same) by 0.03 eV (1.7%), and more held layers by 0.04 eV (2.7%), where the percentages are of those energies' mean size.", "method": "Plane-wave PAW DFT in our DFT code. rev-vdW-DF2 made the structures and vibrations, from starts that learned potentials proposed, and r²SCAN+rVV10, optB88-vdW and RPBE are single points on those structures. optB88-vdW is close kin to rev-vdW-DF2, so their agreement shows little, and RPBE has no dispersion, so it binds large fragments too weakly. A star marks what is adsorbed. Each fragment is alone in its cell on a clean face, where a film that grows is crowded and rough. Energies are electronic, with no zero-point energy unless they say so. The slab is Pt76, with its lowest 38 atoms held, in a cell of 1.29 nm² by 25 Å, with a dipole correction. Its k-mesh is 2×2 shifted for structures and 3×3 shifted for energies, which are extrapolated from a Gaussian smearing of 0.2 eV. Each energy had a search for lower electronic states. rev-vdW-DF2's also tested for a magnet, and the other methods have spin only where it found one. Wavenumbers are with the slab held still, so by the reduced mass the stretch of a bond to one of its atoms is too low, by up to about half where that atom is much the lighter. Reactants and products are each at their lowest found, and apart, from runs that aren't among those timed here. Atoms count as bonded within 1.22 times the sum of their covalent radii plus 0.1 Å, and hollows of different stacking aren't told apart.", "search": "The learned potential PET-MAD began 32 scans, and refined the lowest, which it also tried at 24 other places. Another learned potential climbed from 32 copies of the lowest tops. DFT tried 3 of the lowest paths, and a lower one may exist. Moves between sites and conformers are taken to be faster than the step. One calculator jumped between all these structures, which is the likely cause of any warning on its trajectory's energy.", "known_errors": ["Against 15 barriers of small molecules on Ru, Rh, Ir and NiAl, derived from measurements (three are those of functionals that match molecular beams, one of them RPBE), the mean absolute error was 0.41 eV (46% of the mean size) in rev-vdW-DF2, 0.50 (55%) in r²SCAN+rVV10, 0.35 (39%) in optB88-vdW and 0.16 (18%) in RPBE. On average rev-vdW-DF2 put the 7 from the gas 0.56 eV (77%) too low, the 5 splittings on the surface 0.29 eV (31%) too low and the 3 recombinations 0.28 eV (22%) too high. In rev-vdW-DF2, 29 differences between them of over 0.2 eV (0.87 on average) were 58% off, and 86% had the right sign. So rev-vdW-DF2 missed our pass mark (0.2 eV and 25%, with differences under 50% off and 85% right in sign). RPBE met it. Trends between faces are barely tested. No measured case had a halogen, a precursor or a large ligand, or was on Mo or a silicide.", "In all 26 whole reactions that were checked against tabulated enthalpies (of metal halides, carbonyls and RuO₄), all four methods put the way from the gaseous precursor to the film too far uphill, by a mean 1.6 to 1.9 eV a molecule (47% to 57% of the mean size). Their spread doesn't show this error, and how it's shared among the steps is unknown.", "A random 162 steps were searched again on PET-MAD alone, about three times as hard and from another seed. In rev-vdW-DF2 its top was over 0.1 eV lower (about 14% of a typical barrier) in 24, and that much higher in 11. Only 10 of the lower ones were converged saddles that lead to the products, and those were at most 0.5 eV lower.", "As a test of the program alone, VASP made r²SCAN+rVV10 single points on the same structures for 1099 steps of smaller fragments without spin. Its barriers differed from our DFT code's by a mean 0.004 eV (0.6% of their mean size), and by at most 0.03."], "outcome": "The top is a saddle that was converged on DFT's forces, with a negative curvature along its mode. DFT relaxations from its two sides gave the structures before and after it. Those could stop at 0.05 eV/Å, so either may be a shelf and no true minimum.", "top_above_the_reactants_eV": {"rev-vdW-DF2": 0.5, "r²SCAN+rVV10": 0.34, "optB88-vdW": 0.61, "RPBE": 1.34, "range": "1.00 eV, 143% of their mean size (0.27 eV without RPBE)"}, "reaction_energy_eV": {"rev-vdW-DF2": 0.04, "r²SCAN+rVV10": -0.16, "optB88-vdW": 0.13, "RPBE": 0.8, "range": "0.96 eV, 340% of their mean size (0.29 eV without RPBE)", "signs": "differ"}, "rates": {"about": "By transition-state theory, at kT/h over the highest in free energy of the top and the two sides, with no tunnelling, diffusion or count of equivalent paths. Where two fragments meet, a constant is per site, and is to be multiplied by both coverages. The adsorbate's atoms vibrate harmonically on a rigid slab, with imaginary modes and those under 50 cm⁻¹ raised to that, which understates the entropy of what is loosely bound.", "°C": [200, 300, 400], "forward": {"rev-vdW-DF2_zero_point_change_to_the_top_eV": -0.07, "rev-vdW-DF2_prefactor_over_the_top_at_300_°C_per_s": "1.3e+11", "log10_rate_constant_per_s": {"rev-vdW-DF2": [6.5, 7.3, 7.8], "r²SCAN+rVV10": [8.2, 8.7, 9.0], "optB88-vdW": [5.3, 6.3, 7.0], "RPBE": [-2.4, -0.1, 1.6], "range": [10.6, 8.8, 7.4], "range_without_RPBE": [2.9, 2.4, 2.0]}}, "backward": {"rev-vdW-DF2_zero_point_change_to_the_top_eV": -0.05, "rev-vdW-DF2_prefactor_over_the_top_at_300_°C_per_s": "5.2e+12", "log10_rate_constant_per_s": {"rev-vdW-DF2": [8.2, 9.1, 9.6], "r²SCAN+rVV10": [7.8, 8.7, 9.3], "optB88-vdW": [8.0, 8.9, 9.5], "RPBE": [7.5, 8.4, 9.1], "range": [0.7, 0.7, 0.5], "range_without_RPBE": [0.4, 0.4, 0.3]}}}, "in_rev-vdW-DF2": {"apart": {"Pt(Cp)*": "Pt to 3 Pt", "Pt*": "Pt to 3 Pt", "(Cp)*": "C to 1 Pt (×5)"}, "along_the_path": {"before": {"eV_against_the_top_on_the_structures_mesh": -0.37, "parting_Pt1–C6_Å": 2.05, "bonded": "Pt to 3 Pt; C to 1 Pt (×4)"}, "top": {"eV_against_the_top_on_the_structures_mesh": 0.0, "parting_Pt1–C6_Å": 2.49, "bonded": "Pt to 3 Pt; C to 1 Pt (×5)"}, "after": {"eV_against_the_top_on_the_structures_mesh": -0.19, "parting_Pt1–C6_Å": 3.16, "bonded": "Pt to 3 Pt; C to 1 Pt (×5)"}}, "at_the_top": {"bonds_to_the_slab_Å": {"Pt1–Pt(s)": [2.54, 2.57, 2.63], "C2–Pt(s)": [2.19], "C4–Pt(s)": [2.22], "C6–Pt(s)": [2.4], "C8–Pt(s)": [2.15], "C10–Pt(s)": [2.11]}, "own_bonds_Å": {"C2–C4": 1.44, "Pt1–C6": 2.49, "C4–C6": 1.48, "C6–C8": 1.45, "C2–C10": 1.49, "C8–C10": 1.5}, "bader_charge_e": 0.06, "bader_charges_e": {"Pt1": -0.05, "C2": -0.05, "C4": -0.04, "C6": -0.09, "C8": -0.05, "C10": -0.04}, "work_function_eV": {"clean": 5.95, "with_it": 4.83}, "d_band_centre_of_the_bonded_atoms_when_clean_eV": -2.18, "largest_move_of_a_slab_atom_Å": 0.22, "wavenumbers_cm-1": "85i 87 106 135 151 172 230 374 395 534 618 711 754 809 827 842 890 907 919 939 948 1024 1035 1198 1230 1257 1316 1334 2629 3013 3083 3091 3113", "structure_Å": "Pt1 0.00 0.00 1.85; C2 0.27 -4.58 2.17; H3 -0.23 -5.48 2.52; C4 -0.28 -3.26 2.27; H5 -1.28 -3.03 2.65; C6 0.83 -2.30 2.35; H7 0.81 -1.42 3.06; C8 2.07 -3.03 2.17; H9 3.02 -2.69 2.59; C10 1.76 -4.49 2.08; H11 2.35 -5.17 2.71; Pt(s) -0.92 -1.30 -0.13; Pt(s) -1.10 1.61 0.08; Pt(s) 1.66 0.53 -0.03; Pt(s) -0.49 -4.03 0.19; Pt(s) 1.85 -2.25 0.18; Pt(s) 2.16 -5.09 0.10"}}, "run_times": ["a search for a fragment's poses with the learned potential PET-MAD (87 atoms): 696 s on 16 vCPUs (Intel Xeon).", "a search for a step's saddles with the learned potential PET-MAD (87 atoms): 2,071 s on 16 vCPUs (AMD EPYC).", "rev-vdW-DF2 search for a saddle and its ends in our DFT code, with the learned potential PET-MAD choosing the steps, 2 runs (87 atoms): 593 to 936 s each on 16 vCPUs (AMD EPYC, Intel Xeon).", "rev-vdW-DF2 relaxation of a slab in our DFT code (76 atoms): 85 s on 16 vCPUs (Intel Xeon).", "rev-vdW-DF2 single point on a slab in our DFT code, with a search for lower electronic states, 3 runs (76 to 87 atoms): 26 to 586 s each on 16 vCPUs (AMD EPYC).", "r²SCAN+rVV10 single point on a slab in our DFT code, with a search for lower electronic states, 2 runs (76 to 87 atoms): 201 to 244 s each on 16 vCPUs (AMD EPYC).", "optB88-vdW single point on a slab in our DFT code, with a search for lower electronic states, 2 runs (76 to 87 atoms): 93 to 106 s each on 16 vCPUs (AMD EPYC).", "RPBE single point on a slab in our DFT code, with a search for lower electronic states, 2 runs (76 to 87 atoms): 88 to 129 s each on 16 vCPUs (Intel Xeon).", "searches for saddles and their ends with a learned potential, and not DFT (87 atoms): 20 s on one shared H100.", "rev-vdW-DF2 force constants of an adsorbate by finite differences in our DFT code, 2 runs (87 atoms): 982 to 1,162 s each on 16 vCPUs (AMD EPYC)."]}